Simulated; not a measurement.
{"material": "amorphous C₅₃H₁₉Si₁₉O₉ at 2.348 g/cm³", "family": "covalent amorphous films", "design": {"base": "C", "second": "Si", "second_percent": 19, "third": "O", "third_percent": 9, "fourth": "H", "fourth_percent": 19, "packing": 89}, "nominal_atomic_percent": {"C": 53.0, "H": 19.0, "O": 9.0, "Si": 19.0}, "method": "One cell of this glass, which learned potentials quenched from the melt and DFT then relaxed. One cell's values scatter about the glass's. Springs hindered gas molecules from forming while it was hot, and where there is Si they also hinder any O from bonding to C or H. The density is an input. So fast a quench leaves far more dangling bonds than a real film has, and the composition may really crystallise or unmix. VASP then calculated the cells in r²SCAN+rVV10 at one k-point, without spin. A learned potential proposes how the ions follow a strain or a field, and directions in which it slides are pinned. That can leave one cell's modulus a fifth too high. The moduli are Voigt's averages, an upper bound. Neighbours are counted within 0.4 Å of the sum of their covalent radii but not across four-membered rings, and their means are over the atoms other than hydrogen. The mean bond length averages each kind of bond's median, and leaves out bonds to hydrogen. The formation energy is from the elements' crystals and molecules, with no correction. The electrons' responses are plain r²SCAN's. The spectrum is of independent electrons on a finer mesh, with the empty bands raised by HSE06's shift. The index is at 633 nm, from ε∞ in a finite field, with that spectrum's dispersion.", "check_against_measurements": {"summary": "Against measurements on deposited films, at their measured densities, this method's mean error, and its root-mean-square error in a change, were: Young's modulus 15% high and 31% (9 cases, and 4 with no value); index 31% high and 76% (10 cases, and 7 with no value); dielectric constant κ 4% low and 23% (13 cases, and 1 with no value). Over amorphous materials of all sorts, they were 1% high and 2% for 50 bond lengths, and 1% high and 13% for 53 coordination numbers. The index did no better than predicting no change. No formation energy or thermal conductivity was compared.", "properties": {"Young's modulus": {"bar": "missed, with an error in a change of 31%, against a bar of 22% and 143% for predicting no change", "least_change_taken_as_resolved": "37%"}, "dielectric constant κ": {"bar": "missed, with an error in a change of 23%, against a bar of 15% and 40% for predicting no change", "least_change_taken_as_resolved": "27%"}, "mean bond length": {"bar": "missed, with an error in a change of 2.7% among films, against a bar of 2% and 22% for predicting no change", "least_change_taken_as_resolved": "4%"}, "mean coordination number": {"bar": "missed, with an error in a change of 13% (15% among films), against a bar of 10% and 69% for predicting no change", "least_change_taken_as_resolved": "17%"}}, "failed": {"refractive index": "an error in a change of 76%, against a bar of 3.5% and 18% for predicting no change"}}, "atoms_in_the_cell": {"C": 61, "H": 22, "O": 10, "Si": 22}, "density_g_per_cm3": 2.348, "youngs_modulus_gpa": 183.091, "mean_coordination": 3.355, "mean_bond_length_angstrom": 1.662, "formation_energy_ev_per_atom": -0.113, "pressure_gpa": 1.377, "bulk_modulus_gpa": 120.44, "shear_modulus_gpa": 73.434, "hse06_gap_between_levels_at_gamma_ev": 0.548, "failures": ["It gave no response to a field. Its ε∞ was very uneven or far too large, as a level in the gap can make it, and is left out."], "structure_from_the_learned_potential": {"cubic_cell_side_angstrom": 10.272, "positions_angstrom": {"C": [[8.426, 7.111, 8.086], [6.14, 6.928, 7.337], [2.917, 0.005, 0.704], [8.564, 4.377, 9.49], [9.498, 7.559, 9.028], [5.894, 6.829, 3.927], [3.486, 0.794, 8.536], [2.394, 5.358, 5.797], [6.192, 0.513, 2.326], [5.987, 1.278, 7.006], [2.257, 3.887, 5.26], [6.715, 9.956, 0.127], [0.315, 5.037, 7.373], [0.867, 1.612, 8.768], [3.055, 7.609, 10.178], [0.685, 3.246, 1.771], [6.898, 3.047, 1.502], [9.362, 7.15, 0.079], [0.847, 3.828, 7.806], [6.769, 9.134, 8.168], [5.833, 1.65, 3.1], [6.061, 7.966, 6.237], [7.469, 1.947, 0.827], [5.996, 7.065, 2.532], [6.985, 7.688, 8.512], [5.513, 1.468, 4.422], [2.103, 1.385, 7.934], [5.739, 0.166, 4.924], [3.802, 8.699, 9.437], [4.173, 3.407, 7.316], [5.999, 9.459, 2.796], [2.68, 0.538, 3.789], [6.422, 6.239, 0.212], [4.856, 6.249, 7.846], [5.952, 2.929, 2.513], [6.606, 7.545, 9.957], [6.356, 1.394, 8.43], [0.89, 9.452, 9.144], [6.069, 0.123, 6.282], [0.238, 0.512, 9.391], [6.792, 0.71, 1.075], [0.239, 8.348, 8.441], [6.172, 8.362, 1.951], [9.371, 0.693, 10.173], [0.216, 2.861, 8.688], [9.091, 2.99, 9.333], [6.714, 10.241, 9.005], [6.47, 8.619, 0.559], [5.812, 6.043, 1.541], [2.327, 1.883, 3.187], [5.038, 4.064, 2.95], [5.825, 9.262, 4.181], [5.896, 7.953, 4.809], [6.351, 9.17, 6.843], [4.475, 4.47, 0.352], [5.033, 4.921, 1.673], [8.672, 1.902, 0.008], [1.028, 5.949, 6.409], [3.991, 3.049, 0.138], [3.506, 10.03, 9.644], [1.195, 2.024, 2.471]], "H": [[8.515, 5.398, 1.89], [3.554, 1.387, 5.926], [0.593, 3.014, 0.709], [0.563, 1.144, 2.339], [2.488, 0.985, 0.84], [7.187, 4.031, 1.208], [2.9, 2.979, 0.025], [3.899, 0.263, 7.674], [1.797, 0.626, 7.219], [8.997, 10.117, 0.455], [2.263, 5.212, 9.264], [2.636, 6.042, 4.976], [1.239, 3.738, 4.87], [9.936, 3.456, 2.1], [1.766, 9.675, 8.556], [2.254, 7.332, 3.35], [8.59, 7.559, 7.105], [6.761, 6.093, 6.992], [4.24, 2.404, 0.983], [3.648, 10.069, 1.484], [2.643, 10.057, 3.003], [3.681, 0.512, 4.166]], "O": [[0.498, 9.349, 3.798], [8.482, 10.228, 4.637], [8.915, 5.156, 4.956], [1.734, 8.973, 6.017], [0.44, 1.068, 5.449], [8.865, 8.554, 2.466], [8.512, 2.592, 4.719], [9.181, 7.694, 5.055], [7.883, 3.863, 6.956], [8.684, 1.324, 6.981]], "Si": [[10.141, 7.866, 1.549], [3.449, 7.437, 8.236], [7.909, 2.391, 7.923], [1.399, 7.743, 7.121], [4.201, 5.085, 6.543], [8.326, 5.687, 0.453], [2.358, 3.027, 6.99], [3.154, 3.551, 3.524], [10.086, 6.293, 4.941], [5.587, 5.12, 9.261], [8.853, 5.268, 7.983], [5.69, 5.038, 4.527], [7.822, 3.998, 5.211], [1.7, 8.831, 0.491], [4.796, 2.213, 6.018], [2.967, 5.726, 0.201], [1.396, 10.118, 4.896], [1.845, 4.719, 2.029], [4.631, 2.281, 8.815], [9.227, 8.934, 3.994], [9.099, 1.242, 5.423], [1.026, 6.545, 3.027]]}}, "structure_relaxed_by_dft": {"cubic_cell_side_angstrom": 10.272, "positions_angstrom": {"C": [[8.419, 7.11, 8.085], [6.14, 6.93, 7.341], [2.941, 10.268, 0.699], [8.552, 4.391, 9.485], [9.515, 7.562, 9.013], [5.88, 6.855, 3.954], [3.489, 0.779, 8.523], [2.415, 5.345, 5.774], [6.182, 0.526, 2.335], [6.029, 1.303, 6.998], [2.248, 3.874, 5.247], [6.712, 9.976, 0.129], [0.315, 5.057, 7.355], [0.842, 1.615, 8.752], [3.051, 7.574, 10.169], [0.652, 3.254, 1.789], [6.908, 3.065, 1.534], [9.363, 7.175, 0.087], [0.84, 3.855, 7.817], [6.776, 9.149, 8.169], [5.807, 1.659, 3.099], [6.028, 7.981, 6.256], [7.489, 1.959, 0.859], [5.997, 7.085, 2.545], [6.982, 7.691, 8.509], [5.463, 1.486, 4.422], [2.09, 1.375, 7.932], [5.699, 0.193, 4.928], [3.841, 8.695, 9.429], [4.151, 3.387, 7.309], [5.978, 9.47, 2.803], [2.673, 0.512, 3.734], [6.466, 6.243, 0.244], [4.864, 6.236, 7.86], [5.942, 2.946, 2.525], [6.571, 7.562, 9.949], [6.368, 1.394, 8.431], [0.892, 9.455, 9.164], [6.04, 0.145, 6.292], [0.229, 0.505, 9.386], [6.807, 0.719, 1.09], [0.233, 8.35, 8.406], [6.161, 8.37, 1.959], [9.381, 0.701, 10.189], [0.203, 2.867, 8.693], [9.12, 3.021, 9.378], [6.716, 10.262, 9.009], [6.451, 8.624, 0.551], [5.814, 6.05, 1.571], [2.309, 1.859, 3.152], [5.021, 4.074, 2.973], [5.794, 9.286, 4.187], [5.862, 7.974, 4.824], [6.323, 9.185, 6.857], [4.493, 4.459, 0.36], [5.038, 4.929, 1.702], [8.683, 1.921, 0.029], [1.049, 5.959, 6.39], [4.007, 3.032, 0.15], [3.544, 10.015, 9.632], [1.158, 2.013, 2.463]], "H": [[8.579, 5.382, 1.905], [3.523, 1.335, 5.921], [0.532, 3.049, 0.722], [0.506, 1.14, 2.334], [2.478, 0.968, 0.81], [7.203, 4.055, 1.256], [2.91, 2.968, 0.032], [3.881, 0.242, 7.655], [1.776, 0.603, 7.235], [9.022, 10.139, 0.506], [2.316, 5.132, 9.252], [2.654, 6.003, 4.924], [1.232, 3.726, 4.841], [9.917, 3.499, 2.156], [1.764, 9.694, 8.579], [2.279, 7.341, 3.35], [8.583, 7.552, 7.098], [6.77, 6.113, 6.963], [4.245, 2.385, 0.999], [3.684, 10.116, 1.484], [2.583, 10.015, 2.962], [3.691, 0.469, 4.076]], "O": [[0.487, 9.32, 3.837], [8.48, 10.188, 4.703], [9.003, 5.084, 4.862], [1.79, 8.986, 6.021], [0.444, 1.064, 5.44], [8.868, 8.589, 2.459], [8.479, 2.554, 4.721], [9.154, 7.642, 5.032], [7.918, 3.883, 6.939], [8.717, 1.357, 7.008]], "Si": [[10.142, 7.912, 1.549], [3.447, 7.439, 8.245], [7.913, 2.416, 7.946], [1.402, 7.754, 7.11], [4.213, 5.082, 6.549], [8.326, 5.726, 0.475], [2.327, 3.023, 6.991], [3.146, 3.518, 3.512], [10.115, 6.28, 4.913], [5.63, 5.122, 9.293], [8.846, 5.28, 7.96], [5.7, 5.054, 4.539], [7.859, 3.999, 5.19], [1.721, 8.837, 0.487], [4.749, 2.178, 6.026], [2.978, 5.699, 0.194], [1.42, 10.115, 4.892], [1.848, 4.713, 2.021], [4.632, 2.263, 8.819], [9.211, 8.916, 4.009], [9.099, 1.225, 5.447], [1.044, 6.57, 2.991]]}}, "run_times": ["melt and quenches on learned NEPs in LAMMPS, and an anneal on PET-MAD-S 1.6, 6 runs (115 to 117 atoms): 3,484 to 8,275 s each on 4 vCPUs (AMD EPYC, Intel Xeon).", "r²SCAN+rVV10 relaxation in VASP, 4 runs (115 to 117 atoms): 325 to 1,298 s each on 16 vCPUs (AMD EPYC, Intel Xeon).", "r²SCAN response to a field in VASP (115 atoms): 1,921 s on 16 vCPUs (AMD EPYC).", "a step, with no result: 5,799 s on 16 vCPUs (AMD EPYC).", "r²SCAN+rVV10 force constants in VASP (115 atoms): 992 s on 16 vCPUs (AMD EPYC).", "r²SCAN+rVV10 elastic constants in VASP, 4 runs (115 to 117 atoms): 648 to 1,112 s each on 16 vCPUs (AMD EPYC, Intel Xeon).", "HSE06 levels in VASP, 2 runs (115 to 117 atoms): 166 to 167 s each on 16 vCPUs (AMD EPYC, Intel Xeon).", "r²SCAN optical spectrum in VASP, 2 runs (115 to 117 atoms): 472 to 477 s each on 16 vCPUs (AMD EPYC, Intel Xeon).", "r²SCAN response to a field in VASP, with no result: 86 s on 16 vCPUs (AMD EPYC)."]}